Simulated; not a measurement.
{"fragment": "Cl", "formula": "Cl", "face": "Mo₅Si₃(110)", "about": "Part of a network of reactions for the thermal atomic layer deposition of Mo5Si3 on itself. The slab was cut from the crystal at rev-vdW-DF2's lattice (a = 9.661, c = 4.905 Å), and is 6.8 Å thick, with its lowest 39% of atoms held and Si outermost. In rev-vdW-DF2 it had the lowest surface energy of 18 endings of 3 low-index faces that aren't polar, each in its smallest cell, at chemical potentials midway between those of the film's equilibria with its two neighbouring solids. In rev-vdW-DF2's tests of this slab with Cl, CO and an adatom, a finer k-mesh than the energies' moved an energy of adsorption by up to 0.01 eV (0.7%), a wider cell (where the site was the same) by 0.010 eV (0.5%), and more held layers by 0.11 eV (5.8%), where the percentages are of those energies' mean size.", "method": "Plane-wave PAW DFT. rev-vdW-DF2 made the structures and vibrations, from starts that learned potentials proposed, and r²SCAN+rVV10, optB88-vdW and RPBE are single points on those structures. optB88-vdW is close kin to rev-vdW-DF2, so their agreement shows little, and RPBE has no dispersion, so it binds large fragments too weakly. A star marks what is adsorbed. Each fragment is alone in its cell on a clean face, where a film that grows is crowded and rough. Energies are electronic, with no zero-point energy unless they say so. The slab is Mo30Si24, with its lowest 21 atoms held, in a cell of 1.01 nm² by 22.5 Å, with a dipole correction. Its k-mesh is 2×2 shifted for structures and 3×3 for energies, which are extrapolated from a Gaussian smearing of 0.2 eV. Each energy had a search for lower electronic states. rev-vdW-DF2's also tested for a magnet, and the other methods have spin only where it found one. Free molecules and solids were relaxed in rev-vdW-DF2 too, in cells and meshes of their own, and each method has one cutoff for them and the slab. Atoms count as bonded within 1.22 times the sum of their covalent radii plus 0.1 Å, and hollows of different stacking aren't told apart. Wavenumbers are with the slab held still, so by the reduced mass the stretch of a bond to one of its atoms is too low, by up to about half where that atom is much the lighter.", "search": "The learned potential PET-MAD relaxed 32 starts, which were made by docking it at random sites. Another learned potential relaxed 48 more starts. DFT relaxed 2 of the proposed structures.", "known_errors": ["Against 9 binding energies of H, O and small molecules on Ru, Rh and Ir, derived from measurements, the mean absolute error was 0.33 eV (29% of the mean size) in rev-vdW-DF2, 0.49 (43%) in r²SCAN+rVV10, 0.33 (29%) in optB88-vdW and 0.29 (25%) in RPBE. In rev-vdW-DF2, all of them were too strong. RPBE's error is mostly that of NH₃ and two alkanes, which it binds too weakly or not at all. In rev-vdW-DF2, 7 differences between them of over 0.2 eV (0.61 on average) were 25% off, and 100% had the right sign. So rev-vdW-DF2 missed our pass mark (0.2 eV and 25%, with differences under 50% off and 85% right in sign). Trends between faces are barely tested. No measured case had a halogen, a precursor or a large ligand, or was on Mo or a compound.", "A random 75 early fragments were searched again, about three times as hard and from another seed. In rev-vdW-DF2 that found a state over 0.1 eV lower (3% of a mean formation energy) in 6 of them, by at most 0.8 eV. The larger ones among them had had about 50 to 65 starts on PET-MAD, where later ones have 112."], "adsorption_energy_eV": {"reaction": "Cl(g) → Cl*", "unpaired_electrons_in_the_gas": 1, "rev-vdW-DF2": -3.89, "r²SCAN+rVV10": -3.95, "optB88-vdW": -3.87, "RPBE": -3.35, "range": "0.60 eV, 16% of their mean size (0.08 eV without RPBE)", "signs": "agree"}, "formation_energy_eV": {"reaction": "HCl(g) → Cl* + 0.5 H2(g)", "rev-vdW-DF2": -1.61, "r²SCAN+rVV10": -1.68, "optB88-vdW": -1.67, "RPBE": -1.15, "range": "0.53 eV, 35% of their mean size (0.07 eV without RPBE)", "signs": "agree"}, "desorption": {"about": "Whole, by detailed balance with an ideal gas, assuming that every collision sticks with no barrier, on 15 sites a nm². It may react sooner. The adsorbate's atoms vibrate harmonically on a rigid slab, with imaginary modes and those under 50 cm⁻¹ raised to that, which understates the entropy of what is loosely bound.", "°C": [200, 300, 400], "rev-vdW-DF2_zero_point_change_on_adsorbing_eV": 0.03, "free_energy_of_adsorption_at_10_Pa_eV": {"rev-vdW-DF2": [-2.88, -2.67, -2.46], "r²SCAN+rVV10": [-2.93, -2.72, -2.52], "optB88-vdW": [-2.85, -2.64, -2.44], "RPBE": [-2.33, -2.12, -1.91]}, "log10_rate_constant_per_s": {"rev-vdW-DF2": [-26.5, -19.4, -14.3], "r²SCAN+rVV10": [-27.1, -19.9, -14.8], "optB88-vdW": [-26.3, -19.2, -14.2], "RPBE": [-20.7, -14.6, -10.3], "range": [6.4, 5.3, 4.5], "range_without_RPBE": [0.8, 0.7, 0.6]}}, "in_rev-vdW-DF2": {"bonded": "Cl to 2 Mo", "bonds_to_the_slab_Å": {"Cl1–Mo(s)": [2.48, 2.48]}, "bader_charge_e": -0.55, "work_function_eV": {"clean": 4.92, "with_it": 4.98}, "d_band_centre_of_the_bonded_atoms_when_clean_eV": -0.32, "largest_move_of_a_slab_atom_Å": 0.14, "wavenumbers_cm-1": "90 175 268", "poses_and_their_eV_above_it_on_the_structures_mesh": [["Cl to 2 Mo", 0.0], ["Cl to 1 Si", 0.7]], "structure_Å": "Cl1 0.00 0.00 1.19; Mo(s) 0.92 0.99 -0.89; Mo(s) -0.91 -0.99 -0.89"}, "run_times": ["a search for a fragment's poses with the learned potential PET-MAD (55 atoms): 61 s on 16 vCPUs (AMD EPYC).", "relaxations with a learned potential, and not DFT (55 atoms): 5 s on one shared H100.", "rev-vdW-DF2 relaxation of a slab, 3 runs (54 to 55 atoms): 20 to 47 s each on 16 vCPUs (AMD EPYC).", "rev-vdW-DF2 single point on a slab, with a search for lower electronic states, 3 runs (54 to 55 atoms): 14 to 572 s each on 16 vCPUs (AMD EPYC, Intel Xeon).", "r²SCAN+rVV10 single point on a slab, with a search for lower electronic states, 2 runs (54 to 55 atoms): 105 to 129 s each on 16 vCPUs (Intel Xeon).", "optB88-vdW single point on a slab, with a search for lower electronic states, 2 runs (54 to 55 atoms): 19 to 23 s each on 16 vCPUs (AMD EPYC).", "RPBE single point on a slab, with a search for lower electronic states, 2 runs (54 to 55 atoms): 16 to 19 s each on 16 vCPUs (AMD EPYC).", "rev-vdW-DF2 force constants of an adsorbate by finite differences in the DFT code (55 atoms): 50 s on 16 vCPUs (AMD EPYC)."]}